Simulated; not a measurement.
{"formula": "PuIn3", "space_group": "Pm-3m", "property": "optical response and colour of a metal", "method": {"name": "r²SCAN", "program": "dft", "known_error": "In our tests on 21 metals, its reflectance near 633 nm missed the measured one by 4 percentage points in the median, but by 19 to 28 in copper, TiN and AuAl₂, and in an earlier test by 38 in VN."}, "notes": ["The spectrum is that of independent particles, without local fields or spin–orbit coupling. The free electrons' damping isn't calculated, but taken as 0.1 eV. The transitions between bands are smeared by 0.1 eV, and their lifetimes, which would smooth peaks and dips, are left out.", "A reflectance is a flat surface's at normal incidence, and the colour is that of its mirror reflection in daylight. They and ε are means over polarisations. The film is free-standing and has that mean ε, and the sunlight is AM1.5G. The sphere is far smaller than the wavelength, and a value for a range is a mean over photon energy.", "The lowest plasmon is taken as the first energy at which ε₁ rises through zero with an ε₂ under 2, or under 5 if that zero is sharp. The strongest peak of energy loss can lie far higher. Over 8 eV ε₁ often grazes zero, so the plasmon can be many eV wide, and another zero could have counted. Its energy hasn't been tested against measurement.", "The remaining notes are on the crystal's structure and ground state.", "A partly filled 5f shell has several states in r²SCAN, and a calculation can end in one that is up to 0.1 eV per atom above the lowest, with another gap and another ranking of the magnetic orders. In our tests, r²SCAN's volumes for metals with moments on plutonium ran from 6% too small to 10% too large.", "The ground state's moments on plutonium are the spins alone, without the orbital moments that spin–orbit coupling brings. The real moments on plutonium, and their order, may be quite different, and in many such metals they vanish.", "DFT can miss strong correlation in the 5f bands of plutonium, so the real states at the Fermi level may be quite different.", "r²SCAN can give a metal moments that are too large, or that the real one lacks, and can choose the wrong order."], "caution": "Some of these results are doubtful; see the notes after them.", "values": {"unscreened_plasma_energy_of_free_electrons_eV": 2.87, "polarisation_of_plasmon_and_onset": "in the direction in which the crystal conducts best", "lowest_plasmon_eV": 12.21, "interband_onset_eV": null, "reflectance_percent": {"450 nm": 65, "550 nm": 68, "633 nm": 70, "650 nm": 70}, "permittivity_at_633_nm": {"ε1": -14, "ε2": 31}, "interband_ε2": {"0.5 eV": 78, "0.75 eV": 70, "1 eV": 56, "1.25 eV": 50, "1.5 eV": 44, "2 eV": 29, "3 eV": 11, "5 eV": 8.5}, "plasmonic_quality_−ε1/ε2_at_633_nm": 0.47, "colour_CIELAB": {"L*": 86, "a*": 0, "b*": 3, "C*": 3}, "sunlight_absorbed_by_an_opaque_piece_percent": 33, "daylight_through_a_10_nm_film_percent": 17, "width_of_hyperbolic_range_eV": null, "absorption_of_a_small_sphere_in_water_um2_per_um3": {"400 to 700 nm": 14, "700 to 1350 nm": 3.1}, "mean_interband_ε2_from_800_to_2500_nm": 60}, "structure": {"cell": {"a": 4.65}, "sites": [["Pu", "1a", 0, 0, 0], ["In", "3c", 0, 0.5, 0.5]], "relaxed_in": "r²SCAN", "starting_structure": "a measured one from the Crystallography Open Database"}, "ground_state": {"method": "r²SCAN", "program": "dft", "energy_above_hull_meV_per_atom": 0, "magnetic_order": "antiferromagnetic"}, "notes_on_the_results": {"notes": ["The free electrons' plasma energy is 2.87 eV (3.2 along a, 2.7 along c and 2.7 along b). The plasmon is given for light polarised in the direction in which the crystal conducts best. That polarisation's ε₁ first rises through zero at 0.56 eV, but with an ε₂ of 68 that is too damped to count as a plasmon. The lowest zero that is sharp, or has little loss, is the plasmon at 12.21 eV.", "Up to 8 eV, the mean ε₂ of the transitions between bands has a local peak of 92 at 0.6 eV. For light polarised in the direction in which the crystal conducts best, the ε₂ of the transitions between bands is already over 1 at 0.3 eV, the lowest energy that is looked at, so no onset is given. A clear window, in which it stays under 1 just above the plasmon, is looked for only where the plasmon lies under 5 eV.", "The absorption of a small sphere of it in water has no strong, clear peak between 0.5 and 5 eV, but rises to 63 μm² per μm³ by 5 eV. The sphere's plasmon needs ε₁ near −3.5 and a small ε₂.", "From 1.00 eV to 1.40 eV, ε₁ is negative for one polarisation and positive for another, and that is the widest of several such stretches. But to count as hyperbolic it has to be larger in size than ε₂ in both, and no such range is 0.05 eV wide. Within that stretch it comes nearest at 1.34 eV, where ε is −3.7 + 49i along b and 3.6 + 50i along a.", "These are the figures of the magnetic order that is given, and can change much with that order. The plasma energy and colour can be far off if the moments are false. Correlation, which makes the electrons of a narrow f band heavier, is left out, so the real plasma energies are probably lower. Its magnetic order, with its orbitals, has less symmetry than the structure, and so adds to any difference between polarisations. Domains, or warmth, would average that part out. r²SCAN misplaces the f levels of Pu, so the transitions from or to them are unreliable.", "The order of its spins splits polarisations that the structure makes alike, so its contrast between polarisations and any hyperbolic range may owe something to that order, and aren't given as values.", "The remaining notes are on the crystal's structure and ground state.", "Learned potentials relaxed some other structures of this formula and put them higher, and DFT didn't calculate them, so one may still be lower.", "In its magnetic order, a distortion strains the crystal by up to 0.3%, which is averaged out in the structure that is given."]}, "run_times": {"this_property": ["r²SCAN single point with independent-particle optics (8 atoms, 432 k-points, 80 empty bands, spin-polarised): 27 min on 4 vCPUs (AMD EPYC)."]}}